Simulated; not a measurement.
{"formula": "Ag2ZrTe3", "space_group": "C2/m", "property": "relaxed structure and formation energy", "method": {"name": "r²SCAN+rVV10", "program": "dft", "known_error": "On compounds with a large volume per atom in our tests, it missed measured formation enthalpies by 0.06 eV per atom and volumes by 1.7% on average. Its competing phases and elements may have used one too. Put on one zero, their energies agreed within 0.13 meV per atom in nine of ten, but about one magnetic run in fifty ended in another state."}, "notes": ["A learned potential took the relaxation's first steps, and DFT finished it. No distortion of lower symmetry was looked for, except any that an order of spins or orbitals brings, so the crystal may be unstable against one.", "The values with spin–orbit coupling rest on a further run, with no atom moved. All the others leave it out.", "The hull is built from a list of measured and predicted phases of these elements, in the same method. Most of those were relaxed by a learned potential and then loosely by DFT, which in a few left the potential's cell as it was.", "In our tests the cohesive energies of 22 transition metals missed by 0.4 eV per atom on average, and a compound carries its elements' errors in proportion.", "A label such as Ag1 counts that element's sites, in the structure's order.", "The formation energy is relative to fcc Ag, ω-Zr (lower in r²SCAN+rVV10 than its usual form) and trigonal Te.", "Our list of phases has no other structure of this formula, so none was compared.", "r²SCAN+rVV10 puts Cu's and Ag's filled d levels too high, so such a compound's gap is typically 0.6 to 1.1 eV too narrow, and can close."], "caution": "Some of these results are doubtful; see the notes after them.", "values": {"formation_energy_eV_per_atom": -0.562, "energy_above_hull_meV_per_atom": 7, "cohesive_energy_eV_per_atom": 3.87, "band_gap_eV": 0.56, "gap_is_direct": false, "least_direct_gap_eV": 0.69, "density_g_per_cm3": 6.87, "volume_Å3_per_atom": 27.78, "magnetic_order": "none", "formation_energy_with_spin_orbit_eV_per_atom": -0.556, "band_gap_with_spin_orbit_eV": 0.47, "least_direct_gap_with_spin_orbit_eV": 0.65, "dimensions_of_bonding": 3, "is_polar": false, "nearest_neighbours_Å": {"Ag–Te": 2.75, "Zr–Te": 2.8}, "neighbours": {"Ag1": "4 Te (2 at 2.75, 1 at 2.79 and 1 at 2.87 Å), 1 Ag at 2.85 Å and 2 Zr at 3.18 Å [AgTe₄ tetrahedron, angles 100 to 120°]", "Ag2": "4 Te (1 at 2.76, 1 at 2.80 and 2 at 2.95 Å), 2 Ag at 2.83 Å and 1 Zr at 3.12 Å [AgTe₄, with angles of 91, 98 and 121°]", "Zr": "6 Te at 2.80 to 3.13 Å and 3 Ag (1 at 3.12 and 2 at 3.18 Å) [ZrTe₆ octahedron, uneven bonds, angles 73 to 108°]", "Te1": "2 Ag at 2.79 and 2.87 Å and 2 Zr at 2.90 Å", "Te2": "3 Ag (1 at 2.80 and 2 at 2.95 Å) and 3 Zr (2 at 3.06 and 1 at 3.13 Å)", "Te3": "3 Ag (2 at 2.75 and 1 at 2.76 Å) and 1 Zr at 2.80 Å"}, "lowest_mixture_of_other_formulas": [{"formula": "Ag2Te", "space_group": "P2_1/c", "share_of_atoms": 0.5, "formation_energy_eV_per_atom": -0.081, "structure_is_from": "the Materials Project"}, {"formula": "ZrTe2", "space_group": "P-3m1", "share_of_atoms": 0.5, "formation_energy_eV_per_atom": -1.057, "structure_is_from": "the Materials Project"}], "energy_above_that_mixture_meV_per_atom": 7}, "structure": {"cell": {"a": 21.019, "b": 4.216, "c": 7.533, "beta": 92.97}, "sites": [["Ag", "4i", 0.04, 0, 0.1584], ["Ag", "4i", 0.2921, 0, 0.5506], ["Zr", "4i", 0.3536, 0, 0.9367], ["Te", "4i", 0.0962, 0, 0.8311], ["Te", "4i", 0.2429, 0, 0.1981], ["Te", "4i", 0.4217, 0, 0.6268]], "relaxed_in": "r²SCAN+rVV10", "before_relaxation": {"source": "a calculated one, made by putting other elements into a structure from the Materials Project or the Crystallography Open Database and relaxing it with the learned potential PET-OMat", "space_group": "C2/m", "cell": {"a": 21.254, "b": 4.246, "c": 7.681, "beta": 93.53}, "sites": [["Ag", "4i", 0.0408, 0, 0.1604], ["Ag", "4i", 0.2922, 0, 0.5497], ["Zr", "4i", 0.3531, 0, 0.9292], ["Te", "4i", 0.0963, 0, 0.8408], ["Te", "4i", 0.244, 0, 0.1963], ["Te", "4i", 0.4211, 0, 0.6263]]}}, "notes_on_the_results": {"notes": ["With a gap as narrow as this crystal's, r²SCAN+rVV10 can put the wrong valley lowest, as it does in Ge.", "Through its 4 Te, Ag1 shares edges with 1 Ag and 2 Zr, and corners with 4 Ag (Ag–Te–Ag 100 to 112°) and 2 Zr. Through its 4 Te, Ag2 shares a face with 1 Zr, edges with 2 Ag, and corners with 4 Ag (Ag–Te–Ag 91 to 112°) and 7 Zr. Through its 6 Te, Zr shares a face with 1 Ag, edges with 2 Ag and 4 Zr, and corners with 9 Ag.", "The relaxed crystal is itself among the listed phases, one built by analogy with a form of Cu₂ZrTe₃.", "No moments survive from a start with parallel spins.", "The band gap is indirect, from a point near k = (0, 0.13, 0) to the zone-boundary point k = (0, 0, 0.5). The least direct gap lies at the zone-boundary point k = (1, 0, 0). Here k is in the reciprocal axes of the conventional cell."]}, "run_times": {"relaxation_and_ground_state": ["r²SCAN+rVV10 single point, 2 runs (12 atoms, 36 k-points): 14 s and 20 s (spin-polarised) on 4 vCPUs (AMD EPYC).", "r²SCAN+rVV10 single point, 2 runs (12 atoms): 10 s (135 k-points) and 18 s (160 k-points) on 16 vCPUs (AMD EPYC).", "r²SCAN+rVV10 relaxation (12 atoms, 60 k-points, 7 steps): 14 s on 16 vCPUs (AMD EPYC).", "r²SCAN+rVV10 single point with band energies, 3 runs (12 atoms, 80 k-points): from 9 s (bands at 31 k-points) to 16 s (bands at 133 k-points) on 16 vCPUs (AMD EPYC), summing to 35 s.", "r²SCAN+rVV10+SOC single point with band energies (12 atoms, 36 k-points, bands at 14 k-points): 16 s on 16 vCPUs (AMD EPYC).", "Together these used 27 vCPU-minutes."]}}